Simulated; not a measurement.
{"step": "Si2Cl6* → SiCl2SiCl3* + Cl*", "face": "NiSi₂(111)", "about": "Part of a network of reactions for the thermal atomic layer deposition of NiSi2 on itself. The slab was cut from the crystal at rev-vdW-DF2's lattice (a = 5.437 Å), and is 10.9 Å thick, with its lowest 50% of atoms held and Si outermost. In rev-vdW-DF2 it had the lowest surface energy of 18 endings of 9 low-index faces that aren't polar, each in its smallest cell, at chemical potentials midway between those of the film's equilibria with its two neighbouring solids. In rev-vdW-DF2's tests of this slab with Cl, CO and an adatom, a finer k-mesh than the energies' moved an energy of adsorption by up to 0.02 eV (2.5%), a wider cell (where the site was the same) by 0.009 eV (1.1%), and more held layers by 0.01 eV (1.2%), where the percentages are of those energies' mean size.", "method": "Plane-wave PAW DFT in our DFT code. rev-vdW-DF2 made the structures and vibrations, from starts that learned potentials proposed, and r²SCAN+rVV10, optB88-vdW and RPBE are single points on those structures. optB88-vdW is close kin to rev-vdW-DF2, so their agreement shows little, and RPBE has no dispersion, so it binds large fragments too weakly. A star marks what is adsorbed. Each fragment is alone in its cell on a clean face, where a film that grows is crowded and rough. Energies are electronic, with no zero-point energy unless they say so. The slab is Ni36Si72, with its lowest 54 atoms held, in a cell of 1.15 nm² by 30 Å, with a dipole correction. Its k-mesh is 2×2 shifted for structures and 3×3 shifted for energies, which are extrapolated from a Gaussian smearing of 0.2 eV. Each energy had a search for lower electronic states. rev-vdW-DF2's also tested for a magnet, and the other methods have spin only where it found one. Wavenumbers are with the slab held still, so by the reduced mass the stretch of a bond to one of its atoms is too low, by up to about half where that atom is much the lighter. Reactants and products are each at their lowest found, and apart, from runs that aren't among those timed here. For a metal complex that any cycle doses, a whole silane, H2, O2, O3 and N2O, that is only among the forms in which it lands from the gas. Free molecules and solids were relaxed in rev-vdW-DF2 too, in cells and meshes of their own, and each method has one cutoff for them and the slab. Atoms count as bonded within 1.22 times the sum of their covalent radii plus 0.1 Å, and hollows of different stacking aren't told apart.", "search": "The learned potential PET-MAD began 18 scans and 40 guesses with the bonds half made, and refined the lowest, which it also tried at 24 other places. Another learned potential climbed from 32 copies of the lowest tops. DFT tried 2 of the lowest paths, and a lower one may exist. Moves between sites and conformers are taken to be faster than the step. One calculator jumped between all these structures, which is the likely cause of any warning on its trajectory's energy.", "known_errors": ["Against 15 barriers of small molecules on Ru, Rh, Ir and NiAl, derived from measurements (three are those of functionals that match molecular beams, one of them RPBE), the mean absolute error was 0.41 eV (46% of the mean size) in rev-vdW-DF2, 0.50 (55%) in r²SCAN+rVV10, 0.35 (39%) in optB88-vdW and 0.16 (18%) in RPBE. On average rev-vdW-DF2 put the 7 from the gas 0.56 eV (77%) too low, the 5 splittings on the surface 0.29 eV (31%) too low and the 3 recombinations 0.28 eV (22%) too high. In rev-vdW-DF2, 29 differences between them of over 0.2 eV (0.87 on average) were 58% off, and 86% had the right sign. So rev-vdW-DF2 missed our pass mark (0.2 eV and 25%, with differences under 50% off and 85% right in sign). RPBE met it. Trends between faces are barely tested. No measured case had a halogen, a precursor or a large ligand, or was on Mo or a silicide.", "A random 162 steps were searched again on PET-MAD alone, about three times as hard and from another seed. In rev-vdW-DF2 its top was over 0.1 eV lower (about 14% of a typical barrier) in 24, and that much higher in 11. Only 10 of the lower ones were converged saddles that lead to the products, and those were at most 0.5 eV lower.", "As a test of the program alone, VASP made r²SCAN+rVV10 single points on the same structures for 1099 steps of smaller fragments without spin. Its barriers differed from our DFT code's by a mean 0.004 eV (0.6% of their mean size), and by at most 0.03."], "outcome": "The top is a saddle that was converged on DFT's forces, with a negative curvature along its mode. DFT relaxations from its two sides gave the structures before and after it. Those could stop at 0.05 eV/Å, so either may be a shelf and no true minimum.", "top_above_the_reactants_eV": {"r²SCAN+rVV10": 0.8, "optB88-vdW": 0.64, "RPBE": 1.09}, "top_above_the_free_molecule_eV": {"r²SCAN+rVV10": 0.29, "optB88-vdW": -0.01, "RPBE": 1.47, "signs": "too near zero to tell"}, "reaction_energy_eV": {"rev-vdW-DF2": -1.06, "r²SCAN+rVV10": -1.15, "optB88-vdW": -1.06, "RPBE": -0.78, "range": "0.37 eV, 37% of their mean size (0.09 eV without RPBE)", "signs": "agree"}, "rates": {"about": "By transition-state theory, at kT/h over the highest in free energy of the top and the two sides, with no tunnelling, diffusion or count of equivalent paths. Where two fragments meet, a constant is per site, and is to be multiplied by both coverages. The adsorbate's atoms vibrate harmonically on a rigid slab, with imaginary modes and those under 50 cm⁻¹ raised to that, which understates the entropy of what is loosely bound.", "°C": [200, 300, 400], "forward": {"rev-vdW-DF2_zero_point_change_to_the_top_eV": -0.03, "rev-vdW-DF2_prefactor_over_the_top_at_300_°C_per_s": "1.3e+12", "log10_rate_constant_per_s": {"rev-vdW-DF2": [5.7, 6.9, 7.7], "r²SCAN+rVV10": [3.9, 5.4, 6.4], "optB88-vdW": [5.6, 6.7, 7.6], "RPBE": [0.7, 2.8, 4.2], "range": [5.0, 4.1, 3.5], "range_without_RPBE": [1.8, 1.5, 1.3]}}, "backward": {"rev-vdW-DF2_zero_point_change_to_the_top_eV": -0.01, "rev-vdW-DF2_prefactor_over_the_top_at_300_°C_per_s": "1.2e+12", "log10_rate_constant_per_s": {"rev-vdW-DF2": [-5.8, -2.7, -0.5], "r²SCAN+rVV10": [-8.6, -5.0, -2.5], "optB88-vdW": [-6.0, -2.8, -0.6], "RPBE": [-7.8, -4.3, -1.9], "range": [2.8, 2.3, 2.0], "range_without_RPBE": [2.8, 2.3, 2.0]}}, "from_the_gas": {"about": "Of an ideal gas that is trapped at every collision, and then either leaves or takes this step, on 15 sites a nm².", "collisions_per_site_and_s_at_10_Pa": [4900.0, 4500.0, 4100.0], "log10_chance_per_collision": {"rev-vdW-DF2": [-6.7, -6.3, -5.9], "r²SCAN+rVV10": [-8.3, -7.6, -7.1], "optB88-vdW": [-5.1, -5.0, -4.8], "RPBE": [-20.9, -18.0, -15.9], "range": [15.8, 13.0, 11.1], "range_without_RPBE": [3.2, 2.6, 2.3]}}}, "in_rev-vdW-DF2": {"apart": {"Si2Cl6*": "no bond to the slab", "Cl*": "Cl to 1 Si", "SiCl2SiCl3*": "Si to 1 Si"}, "along_the_path": {"before": {"eV_against_the_top_on_the_structures_mesh": -0.66, "parting_Si5–Cl8_Å": 2.05, "bonded": "no bond to the slab"}, "top": {"eV_against_the_top_on_the_structures_mesh": 0.0, "parting_Si5–Cl8_Å": 2.16, "bonded": "Si to 1 Si"}, "after": {"eV_against_the_top_on_the_structures_mesh": -1.62, "parting_Si5–Cl8_Å": 4.3, "bonded": "Si to 1 Si; Cl to 1 Si"}}, "at_the_top": {"bonds_to_the_slab_Å": {"Si5–Si(s)": [2.74]}, "own_bonds_Å": {"Cl1–Si2": 2.05, "Si2–Cl3": 2.07, "Si2–Cl4": 2.07, "Si2–Si5": 2.37, "Si5–Cl6": 2.12, "Si5–Cl7": 2.17, "Si5–Cl8": 2.16}, "bader_charge_e": -0.41, "bader_charges_e": {"Cl1": -0.7, "Si2": 2.02, "Cl3": -0.73, "Cl4": -0.73, "Si5": 1.84, "Cl6": -0.71, "Cl7": -0.7, "Cl8": -0.71}, "work_function_eV": {"clean": 4.74, "with_it": 5.56}, "largest_move_of_a_slab_atom_Å": 0.22, "wavenumbers_cm-1": "62i 10 24 34 35 50 73 79 88 108 124 127 159 175 181 229 230 277 367 426 435 520 527 568", "structure_Å": "Cl1 0.00 0.00 5.81; Si2 0.09 0.04 3.77; Cl3 -0.07 -1.92 3.12; Cl4 -1.59 1.07 3.12; Si5 2.05 1.04 2.90; Cl6 3.02 1.57 4.71; Cl7 1.62 3.12 2.47; Cl8 3.53 -0.49 2.50; Si(s) 1.54 0.73 0.22"}}, "notes": ["Si2Cl6* is taken as it lands from the gas, with no full bond from its Si to the slab. A form with one may be much lower, and may be the one in which it lands on another face.", "In RPBE the reactant lies above the free molecule at this structure, so that method's rates here mean little."], "run_times": ["a search for a fragment's poses with the learned potential PET-MAD (116 atoms): 543 s on 16 vCPUs (Intel Xeon).", "a search for a step's saddles with the learned potential PET-MAD (116 atoms): 2,028 s on 16 vCPUs (AMD EPYC).", "rev-vdW-DF2 search for a saddle and its ends in our DFT code, with the learned potential PET-MAD choosing the steps, 2 runs (116 atoms): 496 to 1,019 s each on 16 vCPUs (AMD EPYC).", "rev-vdW-DF2 relaxation of a slab in our DFT code (108 atoms): 33 s on 16 vCPUs (AMD EPYC).", "rev-vdW-DF2 single point on a slab in our DFT code, with a search for lower electronic states, 3 runs (108 to 116 atoms): 26 to 335 s each on 16 vCPUs (AMD EPYC).", "r²SCAN+rVV10 single point on a slab in our DFT code, with a search for lower electronic states, 2 runs (108 to 116 atoms): 154 to 229 s each on 16 vCPUs (AMD EPYC).", "optB88-vdW single point on a slab in our DFT code, with a search for lower electronic states, 2 runs (108 to 116 atoms): 47 to 61 s each on 16 vCPUs (AMD EPYC).", "RPBE single point on a slab in our DFT code, with a search for lower electronic states, 2 runs (108 to 116 atoms): 34 to 60 s each on 16 vCPUs (AMD EPYC).", "searches for saddles and their ends with a learned potential, and not DFT (116 atoms): 22 s on one shared H100.", "rev-vdW-DF2 force constants of an adsorbate by finite differences in our DFT code, 2 runs (116 atoms): 401 to 546 s each on 16 vCPUs (AMD EPYC)."]}